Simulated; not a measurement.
{"property": "core-level binding energies and their shifts (XPS)", "surface": "bare Al(111)", "species": "NF3 (nitrogen trifluoride), after a reaction on the surface. It is split into N (bonded to the surface's Al) and 3 × F (bonded to the surface's Al). Within the adsorbate 3 F–N bonds opened. Within the slab 6 Al–Al bonds opened and 1 Al–Al bond formed.", "structure_from": "r²SCAN+rVV10 in our DFT code relaxed it, after a search with a learned potential. That search was for the whole adsorbate and met this product on the way, so other products may lie lower, and the barrier to it wasn't calculated. In that functional it lies at -12.93 eV from the clean slab and the free adsorbate.", "series": ["Core levels of the products of the adsorption of fluorinating gases on bare Al(111), changing the gas", "Core levels of the products of the adsorption of the compounds MF3 on bare Al(111), changing the central atom M", "Core levels of the products of the adsorption of NF3 on the close-packed faces of bare metals, changing the metal"], "slab": "The slab was cut from the bulk crystal, with 4 atomic layers. The lowest 2 are held at the bulk's places. Here its cell has 64 Al, N and 3 F in all, on 1.10 nm², which makes 0.91 of the added species per nm².", "definition": "A binding energy is the energy that takes one electron out of that atom's core shell, with the other electrons relaxed and the nuclei held, as in the main line of an X-ray photoelectron spectrum (XPS). It counts from the Fermi level. For a shift from a gas, the clean face's work function is added. A shift is this line less the other, so that a positive one is a higher binding energy. Its initial-state part is the change in the depth of the shell's Kohn–Sham level without a hole, and its final-state part is the rest, which is negative where the hole is better screened. Satellites, multiplets and vibrations are left out.", "method": "Plane-wave PAW DFT in VASP 6.6.1, in r²SCAN, RPBE and PBEsol, all on that one structure, with a cutoff of 450 eV, real-space projectors, Gaussian smearing of 0.15 eV, a Γ-centred 3×3 mesh, and the Coulomb kernel cut off across the vacuum. The PAW files are Al_GW, N_GW and F. Each energy is the difference of two self-consistent total energies, with and without the hole (ΔSCF). The hole is spherical and has no spin, and the rest of the core is frozen. The runs have no spin. The electron goes to the Fermi level. Our own classical correction, for a charge and its mirror image with the calculated dipole, takes out the repulsion of the hole's periodic images. Charges are Bader's, from critic2, and count the hole's own. They're only a rough guide to a shift, since a hole makes its atom's basin swell, and the border between two atoms of one element moves easily. So a species' gain of Bader electrons overstates what the hole draws from the slab, most of all where its atom is bonded to the surface. A bond here is a distance within about 0.4 Å of the sum of two covalent radii.", "scale": "The calculation gives only differences, so each functional is made to match one measured line of each element, which no shift depends on: F 1s at 694.31 eV in HF gas (as given by Beach, 1985); N 1s at 405.52 eV in NH3 gas (as given by Jana and Herbert, 2023); Al 2p3/2 at 72.7 eV from the Fermi level in aluminium (as given by Preobrajenski et al., 2021).", "known_errors": "Our lab check was on faces of metals, clean and with atoms or small molecules. r²SCAN missed 19 measured shifts of the substrate's own top atoms by 0.07 eV on average, or 20% of their mean size (RPBE by 0.06 eV and PBEsol by 0.06 eV), and by 0.1 at most, and had the right sign in 15 of the 15 of 0.2 eV or more. It missed 34 binding energies by 0.20 eV on average, or 0.05% (RPBE by 0.26 eV and PBEsol by 0.27 eV), and by 0.7 at most. In a change of those from one species or surface to another it missed by 0.29 eV, or 23% of the changes' mean size. That met our own marks. It had no case like this one, with such a species on this sort of substrate, so these values' errors may be larger. On the molecules by which we chose the PAW files, r²SCAN's shifts differed on average from those of all-electron PySCF, whose whole core relaxes, by 0.03 eV for F (3%; 8 molecules; 0.01 eV in the final-state part alone), 0.04 eV for N (1%; 8 molecules; 0.02 eV in the final-state part alone) and 0.15 eV for Al (6%; 6 molecules; 0.09 eV in the final-state part alone). In tests on Al, Cu or Ru, a line moved by 0.02 eV on average and 0.07 at most with the holes twice as far apart, at the same coverage (6 holes, in PBEsol); by 0.01 eV on average and 0.02 at most with a finer k-mesh (6 holes, in PBEsol); by 0.04 eV on average and 0.14 at most with a cutoff of 600 eV and exact projectors (6 holes, in r²SCAN). At the top of a tall species the holes' distance moved one by 0.11 eV. No thicker slab of a metal was tested. No shift of a surface species from a free molecule was checked against measurements, and such a one also has the error of the face's vacuum level. The lines are for this coverage, and include the field of the species in the other cells. In three PBEsol tests outside metals, a quarter of the coverage moved a line by 0.14 to 0.37 eV, or 14 to 27% of the species' change to the vacuum level. A line also depends on its structure: bonds 0.02 Å shorter moved one molecule's Hf 4f by 0.22 eV.", "substrate": {"about": "Its own lines are of a hole in a supercell of 64 atoms of the bulk crystal, at the slab's calculated lattice. The scales' crystals have lattices of their own, so even a pure metal's line can differ a little from the one that sets its scale.", "binding_energy_eV": {"Al 2p3/2": {"r²SCAN": 72.65, "RPBE": 72.64, "PBEsol": 72.64}}, "clean_face's_work_function_eV": {"r²SCAN": 4.07, "RPBE": 3.97, "PBEsol": 4.1}, "work_function_with_the_species_in_r²SCAN_eV": 5.08}, "lines": [{"line": "F 1s", "atom": "F1", "which_is": "F, bonded to 2 Al of the surface", "atoms_like_it_with_itself": 1, "bond_lengths_ang": {"surface Al": [1.83, 1.85]}, "height_over_the_clean_face's_outermost_heavy_atom_ang": 1.9, "binding_energy_eV": {"r²SCAN": 686.03, "RPBE": 685.88, "PBEsol": 686.01}, "shifts": [{"from": "free NF3's F bonded to N", "eV": {"r²SCAN": -4.7, "RPBE": -4.75, "PBEsol": -4.67}, "initial-state_part_in_r²SCAN_eV": -1.83, "final-state_part_in_r²SCAN_eV": -2.87}], "in_r²SCAN": {"bader_charge_without_and_with_the_hole_e": [-0.95, -0.16], "species'_gain_of_bader_electrons_with_the_hole": 0.25, "correction_for_the_hole's_images_already_included_eV": -0.02}}, {"line": "N 1s", "atom": "N2", "which_is": "N, bonded to 4 Al of the surface", "atoms_like_it_with_itself": 1, "bond_lengths_ang": {"surface Al": [1.87, 1.88, 1.92, 1.96]}, "height_over_the_clean_face's_outermost_heavy_atom_ang": 0.4, "binding_energy_eV": {"r²SCAN": 396.47, "RPBE": 396.48, "PBEsol": 396.72}, "shifts": [{"from": "free NF3's N bonded to 3 F", "eV": {"r²SCAN": -13.67, "RPBE": -13.44, "PBEsol": -13.31}, "initial-state_part_in_r²SCAN_eV": -8.66, "final-state_part_in_r²SCAN_eV": -5.01}], "in_r²SCAN": {"bader_charge_without_and_with_the_hole_e": [-2.43, -1.86], "species'_gain_of_bader_electrons_with_the_hole": 0.43, "correction_for_the_hole's_images_already_included_eV": 0.0}}, {"line": "F 1s", "atom": "F3", "which_is": "F, bonded to Al of the surface", "atoms_like_it_with_itself": 2, "bond_lengths_ang": {"surface Al": [1.66]}, "height_over_the_clean_face's_outermost_heavy_atom_ang": 2.7, "binding_energy_eV": {"r²SCAN": 684.33, "RPBE": 684.28, "PBEsol": 684.36}, "shifts": [{"from": "free NF3's F bonded to N", "eV": {"r²SCAN": -6.4, "RPBE": -6.35, "PBEsol": -6.31}, "initial-state_part_in_r²SCAN_eV": -4.14, "final-state_part_in_r²SCAN_eV": -2.26}], "in_r²SCAN": {"bader_charge_without_and_with_the_hole_e": [-0.86, -0.05], "species'_gain_of_bader_electrons_with_the_hole": 0.26, "range_of_the_like_atoms'_initial-state_shifts_from_this_one_eV": [0.0, 0.19], "correction_for_the_hole's_images_already_included_eV": -0.07}}, {"line": "Al 2p3/2", "atom": "Al4", "which_is": "surface Al bonded to 2 Al, and to 2 F and N of the species", "atoms_like_it_with_itself": 1, "bond_lengths_ang": {"Al": [2.75, 2.86], "species F": [1.65, 1.85], "species N": [1.87]}, "height_over_the_clean_face's_outermost_heavy_atom_ang": 1.4, "binding_energy_eV": {"r²SCAN": 73.76, "RPBE": 73.74, "PBEsol": 73.68}, "shifts": [{"from": "the substrate's own line", "eV": {"r²SCAN": 1.11, "RPBE": 1.09, "PBEsol": 1.03}, "initial-state_part_in_r²SCAN_eV": 0.2, "final-state_part_in_r²SCAN_eV": 0.91}], "in_r²SCAN": {"bader_charge_without_and_with_the_hole_e": [2.09, 1.57], "correction_for_the_hole's_images_already_included_eV": -0.01}}, {"line": "Al 2p3/2", "atom": "Al5", "which_is": "surface Al bonded to 3 Al, and to F and N of the species", "atoms_like_it_with_itself": 1, "bond_lengths_ang": {"Al": [2.72, 2.83, 2.85], "species F": [1.66], "species N": [1.88]}, "height_over_the_clean_face's_outermost_heavy_atom_ang": 1.1, "binding_energy_eV": {"r²SCAN": 73.09, "RPBE": 73.1, "PBEsol": 73.08}, "shifts": [{"from": "the substrate's own line", "eV": {"r²SCAN": 0.44, "RPBE": 0.46, "PBEsol": 0.43}, "initial-state_part_in_r²SCAN_eV": -0.12, "final-state_part_in_r²SCAN_eV": 0.56}], "in_r²SCAN": {"bader_charge_without_and_with_the_hole_e": [1.54, 0.73], "correction_for_the_hole's_images_already_included_eV": 0.0}}, {"line": "Al 2p3/2", "atom": "Al6", "which_is": "surface Al bonded to 6 Al, and to N of the species", "atoms_like_it_with_itself": 2, "bond_lengths_ang": {"Al": [2.81, 2.81, 2.86, 2.86, 2.89, 2.97], "species N": [1.96]}, "height_over_the_clean_face's_outermost_heavy_atom_ang": -1.3, "binding_energy_eV": {"r²SCAN": 72.86, "RPBE": 72.9, "PBEsol": 72.9}, "shifts": [{"from": "the substrate's own line", "eV": {"r²SCAN": 0.2, "RPBE": 0.26, "PBEsol": 0.26}, "initial-state_part_in_r²SCAN_eV": 0.19, "final-state_part_in_r²SCAN_eV": 0.01}], "in_r²SCAN": {"bader_charge_without_and_with_the_hole_e": [0.8, -0.3], "correction_for_the_hole's_images_already_included_eV": 0.0}}, {"line": "Al 2p3/2", "atom": "Al7", "which_is": "surface Al bonded to 8 Al, and to F of the species", "atoms_like_it_with_itself": 1, "bond_lengths_ang": {"Al": "2.62 to 2.95", "species F": [1.83]}, "height_over_the_clean_face's_outermost_heavy_atom_ang": 0.4, "binding_energy_eV": {"r²SCAN": 73.18, "RPBE": 73.19, "PBEsol": 73.18}, "shifts": [{"from": "the substrate's own line", "eV": {"r²SCAN": 0.53, "RPBE": 0.55, "PBEsol": 0.54}, "initial-state_part_in_r²SCAN_eV": 0.48, "final-state_part_in_r²SCAN_eV": 0.05}], "in_r²SCAN": {"bader_charge_without_and_with_the_hole_e": [0.39, -0.76], "correction_for_the_hole's_images_already_included_eV": 0.0}}], "agreement_of_the_functionals": {"shifts_whose_sign_they_agree_on": 7, "shifts_whose_sign_they_disagree_on": 0, "their_mean_span": "0.10 eV, or 3% of the shifts' mean size"}, "clean_face's_top_atoms'_binding_energies_in_r²SCAN_eV": ["Al bonded to 9 Al, 0.0 Å deep: 72.58", "Al bonded to 12 Al, 2.3 Å deep: 72.63"], "structure": {"about": "In Å, with z along the outward normal. The atoms with lines are numbered, and the rest of the species and the slab's nearest atoms follow.", "cell_ang": [[11.281, 0.0, 0.0], [-5.641, 9.77, 0.0], [0.0, 0.0, 20.0]], "atoms": ["F1 0.00 0.00 0.00", "N2 1.80 1.41 -1.51", "F3 0.65 2.82 0.80", "Al4 1.75 -0.19 -0.56", "Al5 0.69 2.79 -0.86", "Al6 1.12 0.98 -3.29", "Al7 -0.92 -0.13 -1.57", "F 2.67 -0.37 0.81", "Al 3.45 2.28 -1.98", "Al -3.52 0.02 -1.89", "Al -2.01 -2.53 -1.91", "Al -0.54 4.95 -1.98", "Al 0.91 -2.42 -1.94", "Al 3.74 0.84 -4.32", "Al 2.33 3.30 -4.31", "Al -1.94 2.47 -1.91", "Al 2.27 4.87 -1.97", "Al -0.42 3.20 -4.21", "Al 2.28 -1.46 -4.24", "Al -1.86 0.85 -4.18", "Al -0.47 -1.49 -4.16", "Al -7.60 -2.37 -1.99", "Al 2.32 1.65 -6.55", "Al -6.23 0.02 -2.01"]}, "run_times": ["the ground state of a slab in VASP, in PBEsol and then RPBE and then r²SCAN (68 atoms): 434 s on 16 vCPUs (AMD EPYC).", "a core hole of a slab in VASP, in PBEsol and then RPBE and then r²SCAN, 7 runs (68 atoms): 309 to 729 s each on 16 vCPUs (AMD EPYC, Intel Xeon)."]}